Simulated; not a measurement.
{"series": "A molecule breaks one of a surface atom's bonds (the etchant: H₂O; the proton's relay: H₂O; the surface: Si(100)-(2×1), with one H on each dimer atom; the site: 1; the atom's end groups: (OH); the atom's bonds to the solid: 3; the kind of bond: one to the solid)", "what_changes": "the bond", "about": "These values are gathered from the members' own records, and the series may have further members that aren't given here. A pair of members is compared in the methods that have both. The methods disagree on it if two put it in opposite orders, each by more than any stated margin, and it's otherwise too close to tell if one is within that margin. Signs are counted likewise. A percentage is null where the mean size is within the margin. Agreement between methods doesn't show that they're right.", "quantities": [{"quantity": "the barrier from the lowest earlier minimum on the surface to the saddle, in eV", "methods_and_checks": ["Plane-wave PAW DFT on slabs in the DFT code, with no zero-point terms. A learned potential proposed the structures, r²SCAN+rVV10 converged them, and any other method is a single point on those. Where 17 saddles from the same search were set against experiments, mostly for small molecules on silicon and metals, r²SCAN+rVV10's energy from the gas was off by 0.38 eV on average (70% of their mean size), and too low in 16. Against seven measured activation energies of eliminations from silanes, halodisilanes and germanes in the gas, r²SCAN+rVV10 with zero-point terms was off by 0.18 eV on average (8%), and missed our mark on the changes between like reactions (0.28 eV off, or about 100% of their mean size). On those molecules ωB97M-V (7%) and CCSD(T) (5%) met our marks. The highest step of one atom's removal didn't predict the measured activation energies of eight whole etches of Si and SiO₂, and missed our mark. Three of those, all by halogens or their atoms, had a stage for which no path to a stable product was found, and the other five were off by 0.8 eV on average (about 80%). RPBE has no dispersion term, so can put a state that dispersion binds, as it does a large adsorbed molecule, far too high. The methods' agreement is therefore also counted without it. A value “on a cluster” is a hybrid's on the slab, corrected to the named method on a cluster that is cut from it, and so isn't independent of that hybrid's."], "members": [{"member": "to *Si (a back bond)", "note": "Its own record lists a doubt.", "r²SCAN+rVV10": 1.66, "CCSD(T) on a cluster": 2.0, "HSE06-D3(BJ)": 1.76, "rev-vdW-DF2": 1.63, "RPBE": 1.87, "ωB97M-V": 1.89}, {"member": "to *SiH (a dimer bond)", "note": "Its own record lists a doubt.", "r²SCAN+rVV10": 1.27, "CCSD(T) on a cluster": 1.46, "HSE06-D3(BJ)": 1.29, "rev-vdW-DF2": 1.26, "RPBE": 1.72, "ωB97M-V": 1.35}], "agreement": {"margin": 0.03, "all methods but CCSD(T) on a cluster and RPBE": {"on_each_member's_sign": {"agree": 2, "disagree": 0}, "on_each_pair's_order": {"agree": 1, "disagree": 0}}, "all methods": {"on_each_member's_sign": {"agree": 2, "disagree": 0}, "on_each_pair's_order": {"agree": 1, "disagree": 0}}, "HSE06-D3(BJ) against r²SCAN+rVV10": {"on_each_member's_sign": {"agree": 2, "disagree": 0}, "on_each_pair's_order": {"agree": 1, "disagree": 0}, "mean_difference": 0.06, "mean_absolute_difference_as_percent_of_the_mean_size": 4.1, "mean_absolute_difference_in_changes_between_members_as_percent_of_their_mean_size": 20.5}, "rev-vdW-DF2 against r²SCAN+rVV10": {"on_each_member's_sign": {"agree": 2, "disagree": 0}, "on_each_pair's_order": {"agree": 1, "disagree": 0}, "mean_difference": -0.02, "mean_absolute_difference_as_percent_of_the_mean_size": 1.4, "mean_absolute_difference_in_changes_between_members_as_percent_of_their_mean_size": 5.1}, "ωB97M-V against r²SCAN+rVV10": {"on_each_member's_sign": {"agree": 2, "disagree": 0}, "on_each_pair's_order": {"agree": 1, "disagree": 0}, "mean_difference": 0.155, "mean_absolute_difference_as_percent_of_the_mean_size": 10.6, "mean_absolute_difference_in_changes_between_members_as_percent_of_their_mean_size": 38.5}, "CCSD(T) on a cluster against r²SCAN+rVV10": {"on_each_member's_sign": {"agree": 2, "disagree": 0}, "on_each_pair's_order": {"agree": 1, "disagree": 0}, "mean_difference": 0.265, "mean_absolute_difference_as_percent_of_the_mean_size": 18.1, "mean_absolute_difference_in_changes_between_members_as_percent_of_their_mean_size": 38.5}, "RPBE against r²SCAN+rVV10": {"on_each_member's_sign": {"agree": 2, "disagree": 0}, "on_each_pair's_order": {"agree": 1, "disagree": 0}, "mean_difference": 0.33, "mean_absolute_difference_as_percent_of_the_mean_size": 22.5, "mean_absolute_difference_in_changes_between_members_as_percent_of_their_mean_size": 61.5}}}, {"quantity": "the largest rise on the whole way from the reactants to the products, any desorption included, in eV", "methods_and_checks": ["Plane-wave PAW DFT on slabs in the DFT code, with no zero-point terms. A learned potential proposed the structures, r²SCAN+rVV10 converged them, and any other method is a single point on those. Where 17 saddles from the same search were set against experiments, mostly for small molecules on silicon and metals, r²SCAN+rVV10's energy from the gas was off by 0.38 eV on average (70% of their mean size), and too low in 16. Against seven measured activation energies of eliminations from silanes, halodisilanes and germanes in the gas, r²SCAN+rVV10 with zero-point terms was off by 0.18 eV on average (8%), and missed our mark on the changes between like reactions (0.28 eV off, or about 100% of their mean size). On those molecules ωB97M-V (7%) and CCSD(T) (5%) met our marks. The highest step of one atom's removal didn't predict the measured activation energies of eight whole etches of Si and SiO₂, and missed our mark. Three of those, all by halogens or their atoms, had a stage for which no path to a stable product was found, and the other five were off by 0.8 eV on average (about 80%). RPBE has no dispersion term, so can put a state that dispersion binds, as it does a large adsorbed molecule, far too high. The methods' agreement is therefore also counted without it. A value “on a cluster” is a hybrid's on the slab, corrected to the named method on a cluster that is cut from it, and so isn't independent of that hybrid's."], "members": [{"member": "to *Si (a back bond)", "note": "Its own record lists a doubt.", "r²SCAN+rVV10": 1.66, "CCSD(T) on a cluster": 2.0, "HSE06-D3(BJ)": 1.76, "rev-vdW-DF2": 1.63, "RPBE": 1.87, "ωB97M-V": 1.89}, {"member": "to *SiH (a dimer bond)", "note": "Its own record lists a doubt.", "r²SCAN+rVV10": 1.27, "CCSD(T) on a cluster": 1.46, "HSE06-D3(BJ)": 1.29, "rev-vdW-DF2": 1.26, "RPBE": 1.72, "ωB97M-V": 1.35}], "agreement": {"margin": 0.03, "all methods but CCSD(T) on a cluster and RPBE": {"on_each_member's_sign": {"agree": 2, "disagree": 0}, "on_each_pair's_order": {"agree": 1, "disagree": 0}}, "all methods": {"on_each_member's_sign": {"agree": 2, "disagree": 0}, "on_each_pair's_order": {"agree": 1, "disagree": 0}}, "HSE06-D3(BJ) against r²SCAN+rVV10": {"on_each_member's_sign": {"agree": 2, "disagree": 0}, "on_each_pair's_order": {"agree": 1, "disagree": 0}, "mean_difference": 0.06, "mean_absolute_difference_as_percent_of_the_mean_size": 4.1, "mean_absolute_difference_in_changes_between_members_as_percent_of_their_mean_size": 20.5}, "rev-vdW-DF2 against r²SCAN+rVV10": {"on_each_member's_sign": {"agree": 2, "disagree": 0}, "on_each_pair's_order": {"agree": 1, "disagree": 0}, "mean_difference": -0.02, "mean_absolute_difference_as_percent_of_the_mean_size": 1.4, "mean_absolute_difference_in_changes_between_members_as_percent_of_their_mean_size": 5.1}, "ωB97M-V against r²SCAN+rVV10": {"on_each_member's_sign": {"agree": 2, "disagree": 0}, "on_each_pair's_order": {"agree": 1, "disagree": 0}, "mean_difference": 0.155, "mean_absolute_difference_as_percent_of_the_mean_size": 10.6, "mean_absolute_difference_in_changes_between_members_as_percent_of_their_mean_size": 38.5}, "CCSD(T) on a cluster against r²SCAN+rVV10": {"on_each_member's_sign": {"agree": 2, "disagree": 0}, "on_each_pair's_order": {"agree": 1, "disagree": 0}, "mean_difference": 0.265, "mean_absolute_difference_as_percent_of_the_mean_size": 18.1, "mean_absolute_difference_in_changes_between_members_as_percent_of_their_mean_size": 38.5}, "RPBE against r²SCAN+rVV10": {"on_each_member's_sign": {"agree": 2, "disagree": 0}, "on_each_pair's_order": {"agree": 1, "disagree": 0}, "mean_difference": 0.33, "mean_absolute_difference_as_percent_of_the_mean_size": 22.5, "mean_absolute_difference_in_changes_between_members_as_percent_of_their_mean_size": 61.5}}}, {"quantity": "the saddle's energy from the gas, in eV", "methods_and_checks": ["Plane-wave PAW DFT on slabs in the DFT code, with no zero-point terms. A learned potential proposed the structures, r²SCAN+rVV10 converged them, and any other method is a single point on those. Where 17 saddles from the same search were set against experiments, mostly for small molecules on silicon and metals, r²SCAN+rVV10's energy from the gas was off by 0.38 eV on average (70% of their mean size), and too low in 16. Against seven measured activation energies of eliminations from silanes, halodisilanes and germanes in the gas, r²SCAN+rVV10 with zero-point terms was off by 0.18 eV on average (8%), and missed our mark on the changes between like reactions (0.28 eV off, or about 100% of their mean size). On those molecules ωB97M-V (7%) and CCSD(T) (5%) met our marks. The highest step of one atom's removal didn't predict the measured activation energies of eight whole etches of Si and SiO₂, and missed our mark. Three of those, all by halogens or their atoms, had a stage for which no path to a stable product was found, and the other five were off by 0.8 eV on average (about 80%). RPBE has no dispersion term, so can put a state that dispersion binds, as it does a large adsorbed molecule, far too high. The methods' agreement is therefore also counted without it. A value “on a cluster” is a hybrid's on the slab, corrected to the named method on a cluster that is cut from it, and so isn't independent of that hybrid's."], "members": [{"member": "to *Si (a back bond)", "note": "Its own record lists a doubt.", "r²SCAN+rVV10": 0.69, "CCSD(T) on a cluster": 1.1, "HSE06-D3(BJ)": 0.87, "rev-vdW-DF2": 0.76, "RPBE": 1.72, "ωB97M-V": 0.96}, {"member": "to *SiH (a dimer bond)", "note": "Its own record lists a doubt.", "r²SCAN+rVV10": 0.36, "CCSD(T) on a cluster": 0.66, "HSE06-D3(BJ)": 0.45, "rev-vdW-DF2": 0.43, "RPBE": 1.37, "ωB97M-V": 0.52}], "agreement": {"margin": 0.03, "all methods but CCSD(T) on a cluster and RPBE": {"on_each_member's_sign": {"agree": 2, "disagree": 0}, "on_each_pair's_order": {"agree": 1, "disagree": 0}}, "all methods": {"on_each_member's_sign": {"agree": 2, "disagree": 0}, "on_each_pair's_order": {"agree": 1, "disagree": 0}}, "HSE06-D3(BJ) against r²SCAN+rVV10": {"on_each_member's_sign": {"agree": 2, "disagree": 0}, "on_each_pair's_order": {"agree": 1, "disagree": 0}, "mean_difference": 0.135, "mean_absolute_difference_as_percent_of_the_mean_size": 25.7, "mean_absolute_difference_in_changes_between_members_as_percent_of_their_mean_size": 27.3}, "rev-vdW-DF2 against r²SCAN+rVV10": {"on_each_member's_sign": {"agree": 2, "disagree": 0}, "on_each_pair's_order": {"agree": 1, "disagree": 0}, "mean_difference": 0.07, "mean_absolute_difference_as_percent_of_the_mean_size": 13.3, "mean_absolute_difference_in_changes_between_members_as_percent_of_their_mean_size": 0.0}, "ωB97M-V against r²SCAN+rVV10": {"on_each_member's_sign": {"agree": 2, "disagree": 0}, "on_each_pair's_order": {"agree": 1, "disagree": 0}, "mean_difference": 0.215, "mean_absolute_difference_as_percent_of_the_mean_size": 41.0, "mean_absolute_difference_in_changes_between_members_as_percent_of_their_mean_size": 33.3}, "CCSD(T) on a cluster against r²SCAN+rVV10": {"on_each_member's_sign": {"agree": 2, "disagree": 0}, "on_each_pair's_order": {"agree": 1, "disagree": 0}, "mean_difference": 0.355, "mean_absolute_difference_as_percent_of_the_mean_size": 67.6, "mean_absolute_difference_in_changes_between_members_as_percent_of_their_mean_size": 33.3}, "RPBE against r²SCAN+rVV10": {"on_each_member's_sign": {"agree": 2, "disagree": 0}, "on_each_pair's_order": {"agree": 1, "disagree": 0}, "mean_difference": 1.02, "mean_absolute_difference_as_percent_of_the_mean_size": 194.3, "mean_absolute_difference_in_changes_between_members_as_percent_of_their_mean_size": 6.1}}}, {"quantity": "the adsorption energy, in eV", "methods_and_checks": ["Plane-wave PAW DFT on slabs in the DFT code, with no zero-point terms. A learned potential proposed the structures, r²SCAN+rVV10 converged them, and any other method is a single point on those. Where 17 saddles from the same search were set against experiments, mostly for small molecules on silicon and metals, r²SCAN+rVV10's energy from the gas was off by 0.38 eV on average (70% of their mean size), and too low in 16. Against seven measured activation energies of eliminations from silanes, halodisilanes and germanes in the gas, r²SCAN+rVV10 with zero-point terms was off by 0.18 eV on average (8%), and missed our mark on the changes between like reactions (0.28 eV off, or about 100% of their mean size). On those molecules ωB97M-V (7%) and CCSD(T) (5%) met our marks. The highest step of one atom's removal didn't predict the measured activation energies of eight whole etches of Si and SiO₂, and missed our mark. Three of those, all by halogens or their atoms, had a stage for which no path to a stable product was found, and the other five were off by 0.8 eV on average (about 80%). RPBE has no dispersion term, so can put a state that dispersion binds, as it does a large adsorbed molecule, far too high. The methods' agreement is therefore also counted without it. A value “on a cluster” is a hybrid's on the slab, corrected to the named method on a cluster that is cut from it, and so isn't independent of that hybrid's."], "members": [{"member": "to *Si (a back bond)", "note": "Its own record lists a doubt.", "r²SCAN+rVV10": -0.97, "CCSD(T) on a cluster": -0.9, "HSE06-D3(BJ)": -0.89, "rev-vdW-DF2": -0.87, "RPBE": -0.15, "ωB97M-V": -0.93}, {"member": "to *SiH (a dimer bond)", "note": "Its own record lists a doubt.", "r²SCAN+rVV10": -0.91, "CCSD(T) on a cluster": -0.8, "HSE06-D3(BJ)": -0.84, "RPBE": -0.36}]}, {"quantity": "the reaction energy, in eV", "methods_and_checks": ["Plane-wave PAW DFT on slabs in the DFT code, with no zero-point terms. A learned potential proposed the structures, r²SCAN+rVV10 converged them, and any other method is a single point on those. Where 17 saddles from the same search were set against experiments, mostly for small molecules on silicon and metals, r²SCAN+rVV10's energy from the gas was off by 0.38 eV on average (70% of their mean size), and too low in 16. Against seven measured activation energies of eliminations from silanes, halodisilanes and germanes in the gas, r²SCAN+rVV10 with zero-point terms was off by 0.18 eV on average (8%), and missed our mark on the changes between like reactions (0.28 eV off, or about 100% of their mean size). On those molecules ωB97M-V (7%) and CCSD(T) (5%) met our marks. The highest step of one atom's removal didn't predict the measured activation energies of eight whole etches of Si and SiO₂, and missed our mark. Three of those, all by halogens or their atoms, had a stage for which no path to a stable product was found, and the other five were off by 0.8 eV on average (about 80%). RPBE has no dispersion term, so can put a state that dispersion binds, as it does a large adsorbed molecule, far too high. The methods' agreement is therefore also counted without it. A value “on a cluster” is a hybrid's on the slab, corrected to the named method on a cluster that is cut from it, and so isn't independent of that hybrid's."], "members": [{"member": "to *Si (a back bond)", "note": "Its own record lists a doubt. It's to the lowest product found. The path's own is -0.38 eV in r²SCAN+rVV10.", "r²SCAN+rVV10": -0.43, "CCSD(T) on a cluster": -0.37, "HSE06-D3(BJ)": -0.25, "rev-vdW-DF2": -0.33, "RPBE": 0.17, "ωB97M-V": -0.46}, {"member": "to *SiH (a dimer bond)", "note": "Its own record lists a doubt.", "r²SCAN+rVV10": -1.1, "CCSD(T) on a cluster": -1.09, "HSE06-D3(BJ)": -0.95, "rev-vdW-DF2": -0.97, "RPBE": -0.38, "ωB97M-V": -1.16}], "agreement": {"margin": 0.03, "all methods but CCSD(T) on a cluster and RPBE": {"on_each_member's_sign": {"agree": 2, "disagree": 0}, "on_each_pair's_order": {"agree": 1, "disagree": 0}}, "all methods": {"on_each_member's_sign": {"agree": 1, "disagree": 1}, "on_each_pair's_order": {"agree": 1, "disagree": 0}}, "HSE06-D3(BJ) against r²SCAN+rVV10": {"on_each_member's_sign": {"agree": 2, "disagree": 0}, "on_each_pair's_order": {"agree": 1, "disagree": 0}, "mean_difference": 0.165, "mean_absolute_difference_as_percent_of_the_mean_size": 21.6, "mean_absolute_difference_in_changes_between_members_as_percent_of_their_mean_size": 4.5}, "rev-vdW-DF2 against r²SCAN+rVV10": {"on_each_member's_sign": {"agree": 2, "disagree": 0}, "on_each_pair's_order": {"agree": 1, "disagree": 0}, "mean_difference": 0.115, "mean_absolute_difference_as_percent_of_the_mean_size": 15.0, "mean_absolute_difference_in_changes_between_members_as_percent_of_their_mean_size": 4.5}, "ωB97M-V against r²SCAN+rVV10": {"on_each_member's_sign": {"agree": 2, "disagree": 0}, "on_each_pair's_order": {"agree": 1, "disagree": 0}, "mean_difference": -0.045, "mean_absolute_difference_as_percent_of_the_mean_size": 5.9, "mean_absolute_difference_in_changes_between_members_as_percent_of_their_mean_size": 4.5}, "CCSD(T) on a cluster against r²SCAN+rVV10": {"on_each_member's_sign": {"agree": 2, "disagree": 0}, "on_each_pair's_order": {"agree": 1, "disagree": 0}, "mean_difference": 0.035, "mean_absolute_difference_as_percent_of_the_mean_size": 4.6, "mean_absolute_difference_in_changes_between_members_as_percent_of_their_mean_size": 7.5}, "RPBE against r²SCAN+rVV10": {"on_each_member's_sign": {"agree": 1, "disagree": 1}, "on_each_pair's_order": {"agree": 1, "disagree": 0}, "mean_difference": 0.66, "mean_absolute_difference_as_percent_of_the_mean_size": 86.3, "mean_absolute_difference_in_changes_between_members_as_percent_of_their_mean_size": 17.9}}}]}